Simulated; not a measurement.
{"formula": "Cs2SO4", "space_group": "Pnma", "property": "the electronic and static permittivities, Born charges and optical vibrations at Γ", "method": {"name": "the dielectric response, starting from the crystal as relaxed in LDA", "program": "our DFT code", "run_in": "LDA", "as_run": ["Our DFT code calculated the response to a field and the vibrations at Γ by perturbation theory in LDA, for the relaxed crystal."], "by_quantity": ["birefringence: LDA, of the electrons alone, at long wavelengths; in size", "refractive index: LDA, of the electrons alone, at long wavelengths"], "in_general": "Perturbation theory gives the electronic permittivity and, except in most magnets, the Born charges. Where it can't take the ground state's functional, another stands in. Harmonic vibrations give the ions' part. Against measurements, r²SCAN's electronic permittivity was typically 5% off (HSE06's 2%), at worst 31% high or 66% low, and the top frequency 3%. Across 120 crystals, r²SCAN's static permittivity was typically 4% off below 20, and 21% above. Our DFT code gives the electrons' response and force constants. A repeat uses VASP. Our own scripts take slopes where runs give only forces or Berry phases, impose symmetry and sum rules, find the modes, and apply Gonze and Lee's formulas."}, "notes": ["Our DFT code calculated the response to a field and the vibrations at Γ by perturbation theory in LDA, for the relaxed crystal."], "structure": {"cell": {"a": 7.994, "b": 6.074, "c": 10.633}, "sites": [["Cs", "4c", 0.0147, 0.25, 0.1993], ["Cs", "4c", 0.3254, 0.25, 0.9075], ["S", "4c", 0.2589, 0.25, 0.582], ["O", "4c", 0.2023, 0.25, 0.4488], ["O", "4c", 0.4438, 0.25, 0.5889], ["O", "8d", 0.192, 0.0506, 0.6453]], "relaxed_in": "LDA", "starting_structure": "a measured one from the Crystallography Open Database"}, "values": {"electronic_permittivity": 2.76, "static_permittivity": 6.8, "refractive_index": 1.661, "birefringence": 0.006, "lowest_optical_vibration_at_Γ_in_cm⁻¹": 41, "highest_vibration_at_Γ_without_the_longitudinal_shift_in_cm⁻¹": 1137, "highest_vibration_at_Γ_with_the_longitudinal_shift_in_cm⁻¹": 1154}, "notes_on_the_results": {"notes": ["Electronic permittivity ε∞, with the ions held: 2.75 along a, 2.77 along b and 2.76 along c, with a mean of 2.76. Well below the gap and above the vibrations, the mean gives a refractive index of 1.661, and the birefringence is 0.006.", "Born charges in e, as means over directions: Cs1 +1.46, Cs2 +1.41, S +3.37, O1 −1.58 (principal values −2.36, −1.22 and −1.16), O2 −1.51 (principal values −2.31, −1.14 and −1.08), O3 −1.58 (principal values −2.39, −1.20 and −1.14).", "Static permittivity, with the ions free and the cell held: 6.48 along a, 7.19 along b and 6.77 along c, with a mean of 6.81. Of the 4.06 that the ions add to the mean, 0.98 comes from the vibration at 123 cm⁻¹ (kinetic energy 50% O, 27% Cs and 23% S), 0.72 from that at 93 cm⁻¹ (76% O, 14% Cs and 10% S) and 0.67 from that at 108 cm⁻¹ (66% O, 22% Cs and 12% S). The polar vibrations' mean frequency, weighted by what each adds and taken over inverse squares, is 117 cm⁻¹. That leaves out those under 75 cm⁻¹, which together add only 0.09.", "Optical vibrations at Γ, without the longitudinal shift, run from 41 to 1137 cm⁻¹, and number 81. The lowest one's kinetic energy is 78% Cs and 17% O, and the highest one's 55% O and 45% S. With the field that a long polar wave brings, the highest frequency in any direction is 1154 cm⁻¹."]}, "run_times": {"this_calculation": ["Our DFT code, LDA DFPT Γ-point phonons, permittivity and Born charges with their ground state (28 atoms, 24 k-points, 24-point k-mesh for the density and further k-points of its own for the field's response): 38 s on 16 vCPUs (AMD EPYC)."]}}